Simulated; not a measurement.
{"conductor": "VSi2 (C40)", "space_group": "P6_222 (180)", "shape": "a free-standing wire along [0001]", "atoms_in_the_bare_cut's_repeat": "V5Si10", "nominal_diameter_nm_at_r²SCAN's_lattice": 0.61, "series": ["The wires of VSi2 (C40) along [0001]"], "about": "The ballistic conductance counts the channels that are open along the current, with the atoms at rest. It's the most that this perfect periodic structure could pass, with ideal contacts, and isn't a resistivity: a real line conducts far less once it's longer than a mean free path, and roughness can scatter its surface's states most.", "method": "Plane-wave PAW DFT in VASP, in r²SCAN, PBEsol and RPBE, at 450 eV, with the datasets Si and V_pv, about 11 Å of vacuum and no dipole correction. The structure is r²SCAN's, and in PBEsol and RPBE it's scaled evenly to that method's own bulk volume, without being relaxed again. The self-consistent run, which gives the work function, has a Gaussian smearing of 0.06 eV, and k-points that span 60 Å or more. In its fixed potential we took the bands and their slopes at 28 k-points in r²SCAN, on a mesh that is 3 times as fine near the Fermi level. Our own script then continued each level linearly across its cell of that mesh, found the chemical potential at 300 K, and averaged the number of open channels over the electrons' energies. The bulk's values are calculated likewise, along the same direction. The nominal diameter and cross-section are those of a cylinder that holds the conductor's atoms at the bulk's mean volume for an atom. The excess energy is at 0 K, over as much of the bulk crystal as its atoms make. 1 fΩ m² is 10⁻¹⁵ Ω m², and one quantum is 77.5 µS.", "structure_found_by": "Of the round cuts of about this diameter through the crystal, we took the one that breaks the fewest bonds for its girth and keeps near the formula, by a count of bonds and not by DFT. It keeps r²SCAN's bulk lattice along its axis, in the shortest repeat. PBEsol relaxed all its atoms, both as cut and from a shaken start with no symmetry. The shaken one ended 0.266 eV lower, and r²SCAN then relaxed that. Longer repeats and other packings weren't searched, so it needn't be the lowest form, and a real wire might reconstruct or break up. r²SCAN's relaxation has 0.1 eV of smearing, and k-points that span 80 Å or more. With those it also tried a start with parallel moments and one with mixed signs. The cell is 0.013 eV lower with moments, so it was relaxed again with them, and the other methods start from those. Each method's final run also started from larger moments, whose state is taken, with no further relaxation, if it's over 3 meV lower. r²SCAN was also searched again with its final run's settings, from parallel and mixed moments, and the lowest settled state is taken if it's over 3 meV lower, in that method alone and with no further relaxation. Another magnetic order may be lower still.", "tests": "Our sums gave free electrons' exact conductance within 1% in one, two and three dimensions, but they can miscount at a node or a small gap, usually upwards, unless the mesh there is very fine. Several metals' bulk conductances are within about 1% of those that a second code, our DFT code, gave by another method, and CoSi's and CuAl2's within 3%. A finer mesh moved most tested bulks' by at most about 1%. In six wires, of Cu, Ru, Mo, NiAl, CoSi and NbAs, a cutoff of 600 eV, 5 Å more vacuum or denser k-points in the self-consistent run moved r²SCAN's conductance by at most 1.3%, its excess energy by 0.2% and its work function by 0.09 eV (2%). Two other settings matter more. ", "lab_check": "The conductance hasn't been checked against measurements. The work functions missed our check, on 24 clean faces of ten elements, in films of 1.5 nm or more, against Derry, Kern and Worth's recommended values (as arXiv:1902.07811 quotes them). On average r²SCAN's were 0.28 eV (5.9%) off, PBEsol's 0.20 eV (4.2%) and RPBE's 0.41 eV (8.7%), mostly too low, where our mark was 5%. Their changes between faces were 38 to 43% off, against a mark of 35%, though about 89% had the right sign.", "doubts": ["Some of these results are doubtful; see the notes after them."], "results": {"r²SCAN": {"ballistic_conductance_along": {"[0001]": {"in_quanta_of_2e2_over_h": 1.25, "per_area_of_the_cross_section_per_fOhm_m2": 0.325, "the_bulk's_per_fOhm_m2": 0.403, "over_the_bulk's": 0.808, "quanta_with_the_chemical_potential_shifted_by_eV": {"-0.2": 1.28, "-0.1": 1.8, "+0.1": 1.65, "+0.2": 1.73}, "percent_in_the_up_spin": 52, "conductivity_over_the_bulk's_if_all_states_had_one_lifetime": 0.641}}, "density_of_states_at_the_chemical_potential_per_eV_and_atom_of_the_conductor": 0.274, "the_bulk's_density_of_states": 0.635, "work_function_eV": 4.84, "excess_energy_eV_per_atom": 0.981, "excess_energy_per_nominal_surface_J_m2": 1.93, "moments_in_the_atoms'_spheres_muB": {"least": -0.64, "most": 1.07, "sum": 0.31}}, "PBEsol": {"lengths_scaled_by": 0.9987, "ballistic_conductance_along": {"[0001]": {"in_quanta_of_2e2_over_h": 1.51, "per_area_of_the_cross_section_per_fOhm_m2": 0.396, "the_bulk's_per_fOhm_m2": 0.437, "over_the_bulk's": 0.906, "quanta_with_the_chemical_potential_shifted_by_eV": {"-0.2": 1.42, "-0.1": 1.63, "+0.1": 1.73, "+0.2": 1.82}, "percent_in_the_up_spin": 46, "conductivity_over_the_bulk's_if_all_states_had_one_lifetime": 0.529}}, "density_of_states_at_the_chemical_potential_per_eV_and_atom_of_the_conductor": 0.67, "the_bulk's_density_of_states": 0.719, "work_function_eV": 4.77, "excess_energy_eV_per_atom": 1.106, "excess_energy_per_nominal_surface_J_m2": 2.18, "moments_in_the_atoms'_spheres_muB": {"least": -0.01, "most": 0.22, "sum": 0.36}}, "RPBE": {"lengths_scaled_by": 1.0118, "ballistic_conductance_along": {"[0001]": {"in_quanta_of_2e2_over_h": 2.21, "per_area_of_the_cross_section_per_fOhm_m2": 0.564, "the_bulk's_per_fOhm_m2": 0.414, "over_the_bulk's": 1.36, "quanta_with_the_chemical_potential_shifted_by_eV": {"-0.2": 1.17, "-0.1": 1.34, "+0.1": 2.03, "+0.2": 1.54}, "percent_in_the_up_spin": 42, "conductivity_over_the_bulk's_if_all_states_had_one_lifetime": 0.977}}, "density_of_states_at_the_chemical_potential_per_eV_and_atom_of_the_conductor": 0.608, "the_bulk's_density_of_states": 0.732, "work_function_eV": 4.67, "excess_energy_eV_per_atom": 0.863, "excess_energy_per_nominal_surface_J_m2": 1.66, "moments_in_the_atoms'_spheres_muB": {"least": -0.03, "most": 0.56, "sum": 0.74}}}, "agreement_on_the_conductance_per_area": {"[0001]": {"range_across_methods_as_percent_of_their_mean": 56, "it_is": "above the bulk's in some methods, and below it in others"}}, "inside_the_wire": {"about": "In r²SCAN. The shares of the conductance along [0001] weigh each state by its projections on the atoms' spheres, which favour d orbitals.", "a_bond_joins_atoms_of_the_ideal_cut_within_A": 2.99, "percent_of_the_bulk's_bonds_lost": 41, "mean_change_in_a_bond's_length_percent": 6.2, "widest_distance_across_between_nuclei_A": 5.6, "percent_of_atoms_that_lost_a_bond": 93, "percent_of_the_conductance_on_those": 89}, "structure_in_r²SCAN": {"repeat_A": [[6.3219, 0.0, 0.0]], "currents'_directions": {"[0001]": [1.0, 0.0, 0.0]}, "atoms_A": [["V", 3.134, 4.132, 7.143], ["Si", 4.717, 5.985, 6.328], ["Si", 1.564, 3.702, 5.154], ["Si", 1.411, 4.741, 9.073], ["Si", 5.032, 2.3, 7.847], ["V", 0.722, 5.434, 6.816], ["V", 5.595, 3.673, 5.921], ["Si", 2.555, 6.216, 5.417], ["Si", 3.73, 4.3, 4.497], ["V", 5.228, 4.677, 8.481], ["V", 1.134, 2.787, 7.511], ["Si", 3.443, 2.055, 5.81], ["Si", 2.879, 6.514, 7.876], ["Si", 3.279, 3.336, 9.546], ["Si", 2.947, 1.352, 8.232]], "their_moments_muB": [-0.23, 0.0, 0.01, -0.02, -0.02, 0.09, -0.57, -0.01, 0.01, 1.05, 0.17, 0.0, 0.0, -0.02, 0.0]}, "notes_on_the_results": {"doubts": ["An atom moved by 1.2 Å from the ideal cut, so this has partly rebuilt itself, and may no longer have the named faces or the crystal's packing.", "It has moments in r²SCAN, unlike the bulk in these runs. r²SCAN tends to overestimate a metal's moments, so they may be too large or spurious.", "The methods differ by over half on the largest moment, which is part of their spread.", "Its moments gain only 13 meV, on few k-points, and weren't checked on denser ones, which removed some such gains in other wires."]}, "run_times": ["r²SCAN relaxation of a bulk crystal, in VASP, 2 runs (9 atoms): 75 to 182 s each on 16 vCPUs (AMD EPYC, Intel Xeon).", "r²SCAN bands of a bulk crystal, in VASP (9 atoms): 498 s on 32 vCPUs (AMD EPYC).", "PBEsol relaxation of a bulk crystal, in VASP, 2 runs (9 atoms): 41 to 96 s each on 16 vCPUs (AMD EPYC).", "PBEsol bands of a bulk crystal, in VASP (9 atoms): 171 s on 32 vCPUs (AMD EPYC).", "RPBE relaxation of a bulk crystal, in VASP, 2 runs (9 atoms): 20 to 122 s each on 16 vCPUs (AMD EPYC, Intel Xeon).", "RPBE bands of a bulk crystal, in VASP (9 atoms): 220 s on 32 vCPUs (AMD EPYC).", "PBEsol relaxation of a wire, in VASP, which ended unfinished, 4 runs (15 atoms): 514 to 705 s each on 32 vCPUs (AMD EPYC, Intel Xeon).", "PBEsol relaxation of a wire, in VASP, 2 runs (15 atoms): 122 to 144 s each on 32 vCPUs (AMD EPYC).", "r²SCAN relaxation of a wire, in VASP, 2 runs (15 atoms): 528 to 654 s each on 32 vCPUs (AMD EPYC).", "r²SCAN single point of a wire, in VASP, 5 runs (15 atoms): 268 to 1,441 s each on 32 vCPUs (AMD EPYC, Intel Xeon).", "r²SCAN relaxation of a wire, in VASP, which ended unfinished (15 atoms): 1,089 s on 32 vCPUs (AMD EPYC).", "r²SCAN bands of a wire, in VASP (15 atoms): 939 s on 32 vCPUs (AMD EPYC).", "r²SCAN single point of a bulk crystal, in VASP (9 atoms): 119 s on 16 vCPUs (Intel Xeon).", "PBEsol bands of a wire, in VASP (15 atoms): 503 s on 32 vCPUs (Intel Xeon).", "PBEsol single point of a wire, in VASP (15 atoms): 90 s on 32 vCPUs (AMD EPYC).", "PBEsol single point of a bulk crystal, in VASP (9 atoms): 49 s on 16 vCPUs (AMD EPYC).", "RPBE bands of a wire, in VASP (15 atoms): 439 s on 32 vCPUs (Intel Xeon).", "RPBE single point of a wire, in VASP (15 atoms): 153 s on 32 vCPUs (AMD EPYC).", "RPBE single point of a bulk crystal, in VASP (9 atoms): 59 s on 16 vCPUs (AMD EPYC)."]}